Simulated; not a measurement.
{"material": "amorphous Si₇₄P₁₁B₈Al₇ oxide", "family": "silicate glasses and oxynitrides", "design": {"base": "Si", "second": "B", "second_percent": 8, "third": "Al", "third_percent": 7, "fourth": "P", "fourth_percent": 11, "nitrogen": 0}, "nominal_atomic_percent": {"Al": 2.35, "B": 2.68, "O": 66.44, "P": 3.69, "Si": 24.83}, "method": "One cell of this glass, which learned potentials quenched from the melt and DFT then relaxed. One cell's values scatter about the glass's. Springs kept the hot anions from pairing. So fast a quench leaves more disorder than a real glass has, and the composition may really crystallise or unmix. VASP then calculated the cells in r²SCAN+rVV10 at one k-point, without spin. A cell counts as relaxed if no force is over 0.15 eV/Å. A learned potential proposes how the ions follow a strain or a field, and directions in which it slides are pinned. That can leave one cell's modulus a fifth too high. The moduli are Voigt's averages, an upper bound. Neighbours are counted within 1.32 times the cation's usual distance to its three nearest anions, and their means are over the cations. The mean bond length averages each kind of bond's median. The formation energy is from the elements' crystals and molecules, whose runs had their own cutoff and k-meshes, with no correction. The electrons' responses are plain r²SCAN's. The spectrum is of independent electrons on a finer mesh, with the empty bands raised by HSE06's shift. Tauc's line is fitted where α is 30,000 to 200,000 per cm, and no gap is given where it ends well below the cells' lowest transitions. The index is at 633 nm, from ε∞ in a finite field, with that spectrum's dispersion.", "check_against_measurements": {"summary": "Against measurements on dense films and bulk glasses of oxides and oxynitrides, this method's mean error, and its root-mean-square error in a change, were: density 1% low and 5% (45 cases); Young's modulus 18% low and 21% (29 cases); index 1% high and 3% (34 cases); dielectric constant κ 3% low and 37% (76 cases); Tauc gap 13% low and 23% (31 cases, and 1 with no value). Over amorphous materials of all sorts, they were 1% high and 2% for 50 bond lengths, and 1% high and 13% for 53 coordination numbers. No formation energy or thermal conductivity was compared.", "properties": {"density": {"bar": "met", "least_change_taken_as_resolved": "12%"}, "Young's modulus": {"bar": "missed, with an error in a change of 21% (23% among films), against a bar of 11% and 64% for predicting no change", "least_change_taken_as_resolved": "26%"}, "refractive index": {"bar": "missed, with an error in a change of 4.1% among films, against a bar of 3.5% and 19% for predicting no change", "least_change_taken_as_resolved": "7%"}, "dielectric constant κ": {"bar": "missed, with an error in a change of 37% (45% among films), against a bar of 15% and 90% for predicting no change", "least_change_taken_as_resolved": "57%"}, "Tauc gap": {"bar": "missed, with an error in a change of 23%, against a bar of 9% and 39% for predicting no change", "least_change_taken_as_resolved": "26%"}, "mean bond length": {"bar": "missed, with an error in a change of 2.7% among films, against a bar of 2% and 22% for predicting no change", "least_change_taken_as_resolved": "4%"}, "mean coordination number": {"bar": "missed, with an error in a change of 13% (15% among films), against a bar of 10% and 69% for predicting no change", "least_change_taken_as_resolved": "17%"}}}, "atoms_in_the_cell": {"Al": 2, "B": 2, "O": 66, "P": 4, "Si": 25}, "density_g_per_cm3": 2.154, "youngs_modulus_gpa": 62.73, "mean_coordination": 3.97, "mean_bond_length_angstrom": 1.611, "formation_energy_ev_per_atom": -2.847, "static_dielectric_constant": 3.863, "refractive_index": 1.453, "tauc_gap_ev": 7.628, "bulk_modulus_gpa": 44.16, "shear_modulus_gpa": 24.829, "electronic_dielectric_constant": 2.09, "hse06_gap_between_levels_at_gamma_ev": 6.589, "failures": [], "structure_from_the_learned_potential": {"cubic_cell_side_angstrom": 11.463, "positions_angstrom": {"Al": [[6.216, 10.54, 6.714], [8.987, 5.979, 11.189]], "B": [[10.566, 9.188, 6.274], [7.635, 0.873, 4.71]], "O": [[9.041, 6.251, 5.108], [3.625, 5.575, 3.061], [1.954, 1.053, 4.053], [7.954, 2.139, 4.635], [10.627, 6.154, 0.326], [2.727, 0.386, 1.688], [2.123, 9.056, 0.57], [7.676, 10.581, 7.762], [6.44, 8.952, 1.988], [5.634, 7.238, 3.694], [9.703, 9.848, 5.456], [8.261, 4.624, 0.7], [10.289, 0.299, 1.657], [6.509, 0.566, 5.599], [0.687, 9.166, 9.718], [6.328, 5.616, 8.226], [7.898, 6.976, 2.712], [0.715, 7.522, 2.203], [6.963, 9.661, 10.049], [7.284, 3.219, 8.821], [2.635, 4.052, 9.961], [9.629, 9.505, 2.82], [2.866, 9.208, 6.314], [2.95, 2.351, 8.151], [1.743, 6.902, 7.085], [10.341, 5.908, 2.88], [8.178, 11.315, 4.046], [3.542, 6.988, 5.179], [9.477, 9.137, 9.676], [3.619, 10.508, 3.96], [4.249, 7.27, 7.712], [3.897, 4.737, 7.489], [5.057, 2.589, 6.617], [9.613, 2.532, 0.352], [10.925, 7.284, 8.403], [4.116, 0.164, 6.203], [11.06, 5.416, 6.581], [3.253, 8.11, 2.753], [8.152, 7.518, 11.284], [10.324, 2.609, 2.911], [11.141, 8.01, 5.893], [3.529, 4.751, 0.652], [2.066, 6.402, 10.799], [2.797, 1.653, 10.851], [5.4, 10.723, 8.348], [8.58, 10.141, 0.468], [5.373, 9.467, 5.694], [8.166, 4.521, 3.415], [0.683, 2.009, 1.021], [1.372, 9.982, 2.928], [4.391, 5.744, 9.943], [7.55, 8.775, 4.3], [4.966, 2.54, 9.833], [7.957, 2.514, 2.185], [9.847, 3.682, 5.047], [7.092, 2.561, 11.376], [11.03, 9.423, 0.626], [2.716, 3.152, 5.574], [4.481, 1.846, 4.165], [1.078, 11.294, 11.11], [1.162, 5.053, 1.842], [10.795, 9.732, 7.508], [8.518, 4.667, 7.101], [8.635, 5.383, 9.607], [2.725, 3.236, 2.8], [6.981, 0.699, 9.673]], "P": [[6.823, 8.057, 3.069], [6.774, 10.773, 9.02], [8.219, 3.119, 0.828], [3.068, 5.352, 10.719]], "Si": [[8.878, 5.947, 3.524], [1.855, 8.622, 2.115], [9.883, 10.235, 1.401], [2.7, 4.691, 2.087], [3.35, 2.603, 9.707], [1.822, 0.984, 0.471], [10.607, 1.865, 1.518], [4.012, 7.013, 3.65], [7.72, 4.774, 8.48], [9.616, 4.967, 5.972], [11.424, 6.169, 1.706], [2.91, 2.378, 4.138], [4.749, 5.854, 8.327], [8.32, 9.005, 10.806], [6.554, 2.289, 9.875], [8.954, 3.12, 3.724], [3.102, 7.603, 6.599], [0.133, 6.871, 6.987], [3.592, 3.257, 6.954], [2.397, 11.22, 3.153], [8.798, 9.824, 4.144], [0.893, 9.701, 11.207], [5.038, 1.363, 5.592], [10.821, 8.831, 8.865], [3.918, 10.135, 5.501]]}}, "structure_relaxed_by_dft": {"cubic_cell_side_angstrom": 11.471, "positions_angstrom": {"Al": [[6.228, 10.542, 6.711], [8.987, 5.991, 11.201]], "B": [[10.577, 9.184, 6.277], [7.635, 0.867, 4.701]], "O": [[9.045, 6.262, 5.104], [3.621, 5.586, 3.058], [1.951, 1.059, 4.064], [7.945, 2.136, 4.621], [10.624, 6.186, 0.327], [2.731, 0.39, 1.698], [2.127, 9.055, 0.584], [7.687, 10.604, 7.761], [6.451, 8.971, 1.993], [5.639, 7.246, 3.672], [9.704, 9.827, 5.456], [8.284, 4.63, 0.704], [10.297, 0.295, 1.663], [6.508, 0.556, 5.59], [0.687, 9.163, 9.728], [6.339, 5.63, 8.244], [7.902, 6.991, 2.713], [0.702, 7.533, 2.218], [6.981, 9.688, 10.042], [7.292, 3.227, 8.816], [2.637, 4.055, 9.964], [9.63, 9.506, 2.813], [2.868, 9.206, 6.325], [2.959, 2.347, 8.158], [1.758, 6.889, 7.088], [10.337, 5.896, 2.873], [8.191, 11.315, 4.053], [3.573, 6.987, 5.194], [9.483, 9.115, 9.682], [3.612, 10.52, 3.975], [4.26, 7.277, 7.731], [3.918, 4.734, 7.503], [5.07, 2.578, 6.626], [9.613, 2.53, 0.359], [10.936, 7.278, 8.397], [4.119, 0.163, 6.214], [11.073, 5.418, 6.565], [3.239, 8.121, 2.781], [8.134, 7.523, 11.291], [10.311, 2.606, 2.913], [11.174, 8.014, 5.896], [3.522, 4.744, 0.649], [2.066, 6.397, 10.816], [2.806, 1.662, 10.87], [5.41, 10.729, 8.345], [8.592, 10.15, 0.456], [5.372, 9.469, 5.7], [8.149, 4.533, 3.424], [0.683, 2.008, 1.024], [1.361, 9.998, 2.936], [4.389, 5.739, 9.958], [7.551, 8.776, 4.298], [4.972, 2.552, 9.837], [7.94, 2.536, 2.18], [9.834, 3.686, 5.046], [7.11, 2.584, 11.369], [11.043, 9.431, 0.626], [2.735, 3.163, 5.581], [4.482, 1.842, 4.165], [1.093, 11.295, 11.123], [1.159, 5.066, 1.84], [10.794, 9.723, 7.517], [8.529, 4.692, 7.106], [8.641, 5.386, 9.622], [2.723, 3.242, 2.806], [6.979, 0.712, 9.661]], "P": [[6.828, 8.068, 3.066], [6.783, 10.794, 9.013], [8.224, 3.129, 0.826], [3.066, 5.348, 10.728]], "Si": [[8.876, 5.954, 3.522], [1.847, 8.632, 2.13], [9.892, 10.239, 1.397], [2.697, 4.694, 2.089], [3.352, 2.603, 9.716], [1.829, 0.985, 0.477], [10.615, 1.862, 1.521], [4.017, 7.018, 3.655], [7.732, 4.783, 8.486], [9.621, 4.975, 5.97], [11.427, 6.18, 1.707], [2.911, 2.384, 4.143], [4.758, 5.858, 8.344], [8.32, 9.01, 10.807], [6.559, 2.3, 9.873], [8.941, 3.125, 3.721], [3.116, 7.602, 6.61], [0.149, 6.865, 6.984], [3.607, 3.255, 6.965], [2.394, 11.233, 3.163], [8.805, 9.822, 4.143], [0.904, 9.701, 11.217], [5.039, 1.357, 5.593], [10.833, 8.823, 8.874], [3.916, 10.142, 5.514]]}}, "run_times": ["melt and quench on the learned potential PET-MAD-S 1.6 (with VASP's single points, to correct its pressure), 6 runs (98 to 104 atoms): 6,299 to 17,530 s each on 4 vCPUs (AMD EPYC).", "r²SCAN+rVV10 relaxation in VASP, 6 runs (98 to 104 atoms): 308 to 650 s each on 16 vCPUs (AMD EPYC).", "r²SCAN response to a field in VASP, 4 runs (98 to 104 atoms): 1,362 to 2,126 s each on 16 vCPUs (AMD EPYC).", "r²SCAN+rVV10 force constants in VASP, 4 runs (98 to 104 atoms): 585 to 857 s each on 16 vCPUs (AMD EPYC, Intel Xeon).", "r²SCAN+rVV10 elastic constants in VASP, 6 runs (98 to 104 atoms): 996 to 1,556 s each on 16 vCPUs (AMD EPYC).", "HSE06 levels in VASP, 4 runs (98 to 104 atoms): 162 to 208 s each on 16 vCPUs (AMD EPYC, Intel Xeon).", "r²SCAN optical spectrum in VASP, 4 runs (98 to 104 atoms): 327 to 828 s each on 16 vCPUs (AMD EPYC, Intel Xeon).", "r²SCAN response to a field in VASP (again, by damped steps, as the Born charges had missed their sum rule), 3 runs (98 to 104 atoms): 1,257 to 3,255 s each on 16 vCPUs (AMD EPYC, Intel Xeon)."]}